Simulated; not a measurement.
{"formula": "CrGeIrO6", "space_group": "P4_2nm", "property": "relaxed structure and formation energy", "method": {"name": "r²SCAN+U (U = 1 eV on Cr)", "program": "Our DFT code, and our DFT code for spin–orbit coupling, in r²SCAN's locally collinear form", "known_error": "On oxides and halides with a U in our tests, it missed measured formation enthalpies by 0.03 eV per atom and volumes by 1% on average. Its competing phases and elements may have used any of our builds. Put on one zero, their energies agreed within 0.13 meV per atom in nine of ten, but about one magnetic run in fifty ended in another state."}, "notes": ["A learned potential took the relaxation's first steps, and DFT finished it. No distortion of lower symmetry was looked for, except any that an order of spins or orbitals brings, so the crystal may be unstable against one.", "The values with spin–orbit coupling rest on a further run, with no atom moved and the spins started along c. All the others leave it out. In our tests on six compounds, our DFT code and VASP differed by 0.01 eV per atom on average in the coupling's effect on the formation energy.", "The hull is built from a list of measured and predicted phases of these elements, in the same method. Most of those were relaxed by a learned potential and then loosely by DFT, which in a few left the potential's cell as it was.", "The energies of the metals with a U, and of O₂, F₂ and Cl₂, each have a shift that is fitted to measured formation enthalpies.", "A label such as O1 counts that element's sites, in the structure's order.", "Our list of phases has no other structure of this formula, so none was compared.", "Its two gaps alone don't show whether spin–orbit coupling has inverted the bands.", "The magnetic orders were compared without spin–orbit coupling, which is strong on Ir, and can change which is lowest.", "r²SCAN+U can choose the wrong magnetic order, or give one to a crystal that really has none."], "caution": "Some of these results are doubtful; see the notes after them.", "structure": {"cell": {"a": 4.46, "c": 9.004}, "sites": [["Cr", "2a", 0, 0, 0], ["Ge", "2a", 0, 0, 0.3317], ["Ir", "2a", 0, 0, 0.6654], ["O", "4c", 0.192, 0.192, 0.4948], ["O", "4c", 0.192, 0.192, 0.1698], ["O", "4c", 0.1992, 0.1992, 0.8352]], "relaxed_in": "r²SCAN+U (U = 1 eV on Cr)", "before_relaxation": {"source": "a calculated one from the Alexandria database", "space_group": "P4_2nm", "cell": {"a": 4.53, "c": 9.148}, "sites": [["Cr", "2a", 0, 0, 0], ["Ge", "2a", 0, 0, 0.332], ["Ir", "2a", 0, 0, 0.6657], ["O", "4c", 0.1905, 0.1905, 0.4957], ["O", "4c", 0.1932, 0.1932, 0.1701], ["O", "4c", 0.1989, 0.1989, 0.834]]}}, "values": {"formation_energy_eV_per_atom": -1.682, "energy_above_hull_meV_per_atom": 18, "band_gap_eV": 0.12, "gap_is_direct": true, "least_direct_gap_eV": 0.12, "density_g_per_cm3": 7.65, "volume_Å3_per_atom": 9.95, "magnetic_order": "ferrimagnetic", "kind_of_order_is_decided_in_this_method": true, "net_moment_μB_per_formula_unit": 1.0, "formation_energy_with_spin_orbit_eV_per_atom": -1.693, "band_gap_with_spin_orbit_eV": 0.31, "dimensions_of_bonding": 3, "is_polar": true, "nearest_neighbours_Å": {"Ge–O": 1.9, "Cr–O": 1.94, "Ir–O": 1.94}, "neighbours": {"Cr": "6 O (4 at 1.94 and 2 at 1.95 Å) [CrO₆ octahedron, angles 77 to 101°]", "Ge": "6 O at 1.90 Å [GeO₆ octahedron, angles 79 to 101°]", "Ir": "6 O (2 at 1.94, 2 at 1.96 and 2 at 1.98 Å) [IrO₆ octahedron, angles 77 to 102°]", "O1": "1 Ge at 1.90 Å, 1 Cr at 1.94 Å and 1 Ir at 1.96 Å", "O2": "1 Ge at 1.90 Å, 1 Ir at 1.94 Å and 1 Cr at 1.95 Å", "O3": "1 Ge at 1.90 Å, 1 Cr at 1.94 Å and 1 Ir at 1.98 Å"}, "shortest_distances_of_other_pairs_Å": {"Cr–Ge": 2.99, "Ge–Ir": 3.0, "Cr–Ir": 3.01}, "lowest_mixture_of_other_formulas": [{"formula": "CrIrO4", "space_group": "Cmmm", "share_of_atoms": 0.667, "formation_energy_eV_per_atom": -1.591, "structure_is_from": "the Materials Project"}, {"formula": "GeO2", "space_group": "P4_2/mnm", "share_of_atoms": 0.333, "formation_energy_eV_per_atom": -1.917, "structure_is_from": "the Materials Project"}], "energy_above_that_mixture_meV_per_atom": 18}, "notes_on_the_results": {"notes": ["Through its 6 O, Cr shares edges with 1 Ge and 1 Ir, and corners with 4 Ge and 4 Ir. Through its 6 O, Ge shares edges with 1 Cr and 1 Ir, and corners with 4 Cr and 4 Ir. Through its 6 O, Ir shares edges with 1 Cr and 1 Ge, and corners with 4 Cr and 4 Ge.", "The formation energy is relative to Cr's fitted energy, diamond Ge, fcc Ir and O₂'s fitted energy.", "Occupations of the d shells' natural orbitals, out of 1 for each spin, with U = 1 eV on Cr: Cr, majority 0.98, 0.94, 0.88, 0.33, 0.32 and minority 0.26, 0.25, 0.12, 0.11, 0.06.", "The electrons with a U may settle in several states, and this is the lowest that a search found in this cell.", "The band gap is direct, at M. Both edges of the gap belong to the majority spin. The valence bands are as high at a point near k = (0.38, 0.38, 0), to within 0.01 eV. Here k is in the reciprocal axes of the conventional cell.", "The crystal has moments on Ir, which has no U, and in our tests on such compounds so narrow a gap in r²SCAN+U was typically a seventh of HSE06's.", "That build's U acts on slightly different orbitals, and its runs started from the ground state's moments, but not from its filling of the orbitals. The two runs' gaps are 0.31 eV with the coupling and 0.15 eV without it. The gap with the coupling is given as it stands, so its difference from the ground state's own gap includes the change of PAW data.", "With spin–orbit coupling, Ir's spin density can point many ways within each atom, and r²SCAN has no unique form for that. The run with it takes the locally collinear form, which follows the spin's direction at each point. The gap and Ir's spin can depend strongly on that choice, and on the code. The projected form, which is our DFT code's default and takes only the spin along one axis, tends to give narrower gaps, and the multicollinear form wider ones. None is known to be the most accurate. We haven't tested this form's energies or densities of states against another code."]}, "run_times": {"relaxation_and_ground_state": ["The learned potential PET-OMat, first guess at the structure, which DFT may not use (18 atoms): 13 s on 4 vCPUs (AMD EPYC).", "Our DFT code, r²SCAN+U single point, 10 runs (18 atoms): from 12 s (32 k-points, spin-polarised, light settings) to 46 s (196 k-points, spin-polarised) on 4 vCPUs (AMD EPYC), summing to 4.0 min.", "Our DFT code, r²SCAN+U single point, 9 runs (spin-polarised): from 14 s (36 atoms, 75 k-points, light settings) to 66 s (36 atoms, 256 k-points) on 16 vCPUs (AMD EPYC), summing to 4.2 min.", "Our DFT code, r²SCAN+U search for the lowest filling of the orbitals, 2 runs (18 atoms, 16 k-points, spin-polarised, light settings): 12 to 20 s each on 4 vCPUs (AMD EPYC).", "Our DFT code, r²SCAN+U relaxation, 3 runs (spin-polarised): from 20 s (18 atoms, 100 k-points, 6 steps) to 56 s (36 atoms, 98 k-points, 5 steps) on 16 vCPUs (AMD EPYC), summing to 1.9 min.", "Our DFT code, r²SCAN+U single point (18 atoms, 100 k-points, spin-polarised, light settings): 47 s on 4 vCPUs (AMD EPYC).", "Our DFT code, r²SCAN+U single point with band energies, 3 runs (18 atoms, 512 k-points, spin-polarised): from 22 s (bands at 3 k-points) to 34 s (bands at 73 k-points) on 16 vCPUs (AMD EPYC), summing to 81 s.", "Our DFT code, r²SCAN+U single point with band energies (18 atoms, 64 k-points, bands at 14 k-points, spin-polarised): 60 s on 4 vCPUs (Intel Xeon).", "Our DFT code, r²SCAN+U+SOC single point with band energies (18 atoms, 64 k-points, bands at 14 k-points, with a search for the band edges over many further k-points): 5.2 min on 4 vCPUs (Intel Xeon).", "Together these used 2.8 vCPU-hours."]}}